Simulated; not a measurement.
{"formula": "RbPbCo2Cl8", "space_group": "R-3", "property": "magnetocrystalline anisotropy and orbital moments", "method": {"name": "r²SCAN with spin–orbit coupling, by second variation with a local stand-in for r²SCAN's exchange–correlation kernel in the spins' response", "program": "dft", "known_error": "On 20 ferromagnetic metals in our tests, given their measured structures and orders, it had the measured easy direction for 15 and the anisotropy constant within a factor of two for 10, but another order can reverse its sign."}, "notes": ["These values belong to the calculated collinear order, which may well not be the real one, and another order would have others.", "The finest k-mesh has 1,120 points, with 177 empty bands and a smearing of 0.1 eV.", "An element's sites are numbered as they come in the structure.", "The remaining notes are on the crystal's structure and ground state.", "r²SCAN+U+rVV10 can choose the wrong magnetic order, or give one to a crystal that really has none."], "caution": "The crystal's structure or ground state is in some doubt; see the notes after the results.", "structure": {"cell": {"a": 6.416, "c": 27.098}, "sites": [["Rb", "3a", 0, 0, 0], ["Pb", "3b", 0, 0, 0.5], ["Co", "6c", 0, 0, 0.2527], ["Cl", "6c", 0, 0, 0.3338], ["Cl", "18f", -0.0142, 0.3495, 0.4414]], "relaxed_in": "r²SCAN+U+rVV10 (U = 2.3 eV on Co)", "starting_structure": "a calculated one from the Alexandria database"}, "values": {"anisotropy_constant_MJ_per_m3": null}, "ground_state": {"method": "r²SCAN+U+rVV10", "program": "dft", "energy_above_hull_meV_per_atom": 99, "magnetic_order": "ferromagnetic", "kind_of_order_is_decided_in_this_method": false}, "notes_on_the_results": {"notes": ["None of the figures below is given as a value, since it is an oxide or a halide that comes out as a metal, which is often false and then spoils the anisotropy.", "Spin–orbit coupling is added to the collinear state by second variation. In r²SCAN the spin moments within atomic spheres are Pb 0.05, Co 2.63, Cl1 0.15, Cl2 0.12 μB. This calculation leaves out the U, so its moments and gap differ from the ground state's. The net spin moment gives μ₀M = 0.25 T.", "The easiest direction comes out as c. Spins along [1 −0.88 0] cost 0.388 meV per magnetic atom more, and along [0.96 1 0], the hardest, 0.389. The barrier between the first two is K = 0.386 MJ/m³, to within about 0.037 from the k-points and their smearing. The order has less symmetry than the crystal, and these directions are for one of its domains.", "Orbital moments within atomic spheres, in second variation, with the spins along c and then along [1 −0.88 0], and positive where parallel to the atom's spin: Co 0.098 and 0.084; Cl1 0.004 and 0.002 μB.", "The remaining notes are on the crystal's structure and ground state.", "The magnetic order is undecided, since the lowest states are too close to rank with confidence.", "The ground state's Fermi level lies about 0.2 eV below a gap of about 2.7 eV, with 1 hole between them for every 12 atoms.", "The crystal comes out as a metal with its U, which suits insulators: a U favours moments, and an order of charges or orbitals that would open a gap can be missed."]}, "run_times": {"this_property": ["r²SCAN single point with force-theorem magnetic anisotropy, 2 runs (12 atoms, 140 k-points, spin-polarised): 2.1 min and 15 min (1,120-point k-mesh for the non-self-consistent bands) on 16 vCPUs (Intel Xeon).", "pymatgen, Ewald sums of magnetic dipoles: 1 s on 4 vCPUs (AMD EPYC).", "Together these used 4.6 vCPU-hours."]}}